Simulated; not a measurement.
{"formula": "MoPt2Ge3", "space_group": "Pmc2_1", "property": "Bader charges", "method": {"name": "r²SCAN, with Bader's analysis of the density", "program": "our DFT code", "known_error": "In our tests on over 100 crystals, our DFT code's and VASP's mean charges of an element differed by 0.01 e in the median, and by about 0.3 e at most, in perchlorates, where our DFT code's match a calculation with all the electrons."}, "notes": ["Sites are numbered by element in the order of the structure's list, and are given only where an element's atoms differ by 0.05 e or more.", "A Bader charge is not an oxidation state: in a salt it's usually smaller, and in an alloy it also counts how the atoms share the space.", "Our own script averages the atoms' charges, and gives any maximum of the density on a bond between two like atoms of a non-metal or metalloid to those atoms.", "Electrons between the atoms, as in an electride, count as an atom's unless the density has a maximum there.", "The values leave out spin–orbit coupling."], "values": {"mean_charges_e": {"Mo": 0.57, "Pt": -0.7, "Ge": 0.28}, "charges_of_unlike_sites_e": {"Pt1": -0.8, "Pt2": -0.6, "Ge1": 0.48, "Ge2": 0.05, "Ge3": 0.31}, "mean_basin_volumes_Å3": {"Mo": 14.9, "Pt": 19.0, "Ge": 14.2}}, "structure": {"cell": {"a": 3.615, "b": 9.397, "c": 5.628}, "sites": [["Mo", "2a", 0, 0.1048, 0], ["Pt", "2a", 0, 0.2104, 0.4963], ["Pt", "2b", 0.5, 0.4651, 0.5008], ["Ge", "2a", 0, 0.3787, 0.8317], ["Ge", "2b", 0.5, 0.0632, 0.6765], ["Ge", "2b", 0.5, 0.2761, 0.1872]], "relaxed_in": "r²SCAN", "starting_structure": "a calculated one from the Alexandria database"}, "ground_state": {"method": "r²SCAN", "program": "our DFT code", "energy_above_hull_meV_per_atom": 0, "magnetic_order": "none"}, "run_times": {"this_property": ["Our DFT code, r²SCAN single point with Bader charges (12 atoms, 462 k-points): 92 s on 4 vCPUs (AMD EPYC)."]}}